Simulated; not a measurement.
{"material": "amorphous SiO₂/largely crystalline HfO₂ with an oxide layer of 75% Ti and 25% Sn", "family": "dipole layers between amorphous silica and largely crystalline hafnia", "design": {"dopant": "Sn", "codopant": "Ti", "share": 75}, "added_cations_1e14_per_cm2": {"Sn": 1.81, "Ti": 5.44}, "method": "Learned potentials made this structure. NEP89 quenched the two films, and PET-MAD relaxed them, and then, with every mass set to 25 u, melted the middle of the stack at 5000 K, held it at 3200 K for 4.5 ps, cooled it to 1400 K in 9 ps and then to 100 K, and relaxed it. r²SCAN at 500 eV (PAW, Γ point, dipole correction) then relaxed it for up to 12 steps, towards 0.12 eV/Å. Atoms tagged 0 stayed where the potentials put them, and those tagged 2 moved as one body. The undoped stacks' and crystalline oxides' values were calculated beforehand in the DFT code, with the same PAW files. A threshold shift is the vacuum step of a blank, which is the same stack with a layer of HfO₂, less this stack's.", "check_against_measurements": "This method missed its check: for six elements, differences between mean shifts were 0.32 V off, where 0.25 was allowed and predicting no change gives 0.44. That supports a large change's direction, and not its size. The other quantities are unchecked. No measured shift was compared for Sn. Measured with Ti alone, in other stacks: about +0.25 V for 1 nm of its oxide (Maeng et al., Applied Physics Letters 96, 082905, 2010).", "limits": "There is no silicon channel, gate metal or fixed charge, and the layer was put at the interface by hand. The potentials have no explicit long-range electrostatics. PET-MAD's energies favour large dipoles more than r²SCAN's do, so it probably exaggerates differences between layers. The slab's free faces can set its gap. The melt's height is fixed by an assumed volume for each oxide, which the added thickness mostly repeats.", "note": "This is one small glass. Its step scatters from glass to glass by 0.6 to 1.2 V, depending on the layer, so only the mean of many is a prediction. A state's shares are as the DFT code divides it among the atoms, and another division would give other shares.", "zero_of_the_shifts": "The blank only adds HfO₂ to HfO₂, which should shift nothing, yet its vacuum step lies 0.26 ± 0.05 V from that of the stack with no layer, for an unknown cause. So the zero of these shifts is unsure by about that much, and those from the blank were mostly more negative than the measured ones. This layer's mean shift is negative from the blank and positive from the stack with no layer, so the calculation doesn't show which way it moves a threshold.", "threshold_shift_of_all_cells_V": {"mean": -0.15, "standard_error": 0.065, "cells": 123, "mean_from_the_stack_with_no_layer": 0.126}, "r2SCAN": {"vacuum_step_hafnia_less_silica_eV": -2.14, "slab_gap_eV": 3.257, "highest_filled_state_shares": {"Si": 0.02, "O": 0.96, "Hf": 0.0, "Ti": 0.0, "Sn": 0.01}, "lowest_empty_state_shares": {"Si": 0.0, "O": 0.22, "Hf": 0.04, "Ti": 0.71, "Sn": 0.03}, "threshold_shift_V": 0.66, "largest_force_left_eV_per_angstrom": 0.103, "dopants": {"Sn": {"effective_coordination_number": 4.79, "oxygen_bond_angstrom": 2.004, "share_of_its_oxygens_on_Si": 0.4, "share_of_its_oxygens_on_Hf": 0.2}, "Ti": {"effective_coordination_number": 4.13, "oxygen_bond_angstrom": 1.852, "share_of_its_oxygens_on_Si": 0.26, "share_of_its_oxygens_on_Hf": 0.52}}, "Si_O_Si_bridges": 41, "oxygens_on_one_Si": 14, "O_O_bonds": 0}, "structure_from_the_learned_potentials": {"cell_angstrom": [10.5, 10.5, 29.0], "elements": "Si O Si O O O O O O Si O O Si O O O Si O O O Si O O O Si O O O O O Si O Si Si Si Si Si Si O O O O O Si Si O O O Si O O Si O Si Si O O Si O Si O O O O Si O O O O O Si O O Hf O O O O O O O O Hf Hf O Hf O O Hf O O O O O O O O O Hf Hf Hf Hf Hf Hf Hf O Hf O O O O O Hf Hf Hf Hf O O O Hf O O O Hf O O O Hf O O O O O Hf Hf O O O O Hf O Hf O O O O Ti O O O O O Ti O Sn O O Ti O Ti O O O Ti O Sn Ti O", "tags": "001010011000010001111111000001010000111000110110110101100110010001101110211221221112112121212112221212111221111211212211222211222212122112121221111111111111111111111111", "positions_angstrom": [[4.132, 8.754, 5.85], [2.688, 8.373, 5.148], [8.476, 9.005, 10.8], [7.721, 10.191, 6.211], [7.505, 10.223, 10.374], [3.812, 10.216, 6.458], [1.936, 1.716, 5.968], [4.037, 2.848, 10.106], [8.218, 8.66, 12.365], [5.612, 3.394, 6.562], [0.353, 2.418, 8.058], [10.269, 0.332, 6.564], [8.254, 7.881, 8.385], [9.402, 2.914, 10.164], [8.756, 3.938, 7.82], [3.432, 5.638, 8.268], [9.342, 2.672, 8.652], [2.302, 0.992, 10.845], [1.694, 7.909, 11.977], [6.557, 2.171, 10.384], [3.122, 7.109, 11.656], [5.897, 4.65, 10.656], [8.187, 4.235, 11.978], [1.103, 6.712, 9.768], [0.407, 1.832, 6.52], [3.043, 1.366, 8.238], [9.001, 9.326, 8.368], [4.945, 4.82, 6.138], [0.233, 7.231, 5.47], [10.122, 8.951, 10.658], [9.237, 6.753, 5.908], [3.499, 7.456, 10.082], [8.638, 3.799, 6.194], [2.546, 6.866, 8.893], [3.883, 5.871, 6.713], [1.753, 7.31, 5.995], [0.421, 7.556, 11.008], [3.996, 3.258, 16.613], [4.799, 0.333, 10.049], [9.83, 2.774, 5.693], [2.514, 5.866, 5.818], [5.71, 3.415, 8.166], [0.76, 0.768, 13.172], [2.2, 1.069, 12.51], [7.04, 8.724, 5.992], [6.049, 4.298, 13.408], [8.78, 1.678, 12.345], [8.46, 1.379, 8.174], [5.554, 3.32, 9.791], [4.984, 9.71, 15.069], [4.424, 7.41, 6.738], [8.5, 7.074, 12.673], [5.634, 8.903, 5.188], [6.718, 4.877, 12.051], [9.254, 3.088, 11.726], [9.16, 6.843, 7.531], [8.917, 5.226, 5.48], [3.5, 1.333, 9.808], [7.984, 7.663, 9.937], [3.354, 1.25, 6.669], [6.888, 8.104, 7.514], [9.826, 6.64, 11.797], [7.098, 3.296, 5.897], [4.581, 2.198, 6.158], [8.854, 0.055, 7.324], [0.147, 1.461, 20.142], [8.197, 10.308, 14.647], [1.863, 7.658, 7.615], [7.071, 6.431, 12.266], [4.16, 7.735, 12.715], [6.228, 0.632, 10.809], [8.114, 7.74, 5.245], [9.234, 1.522, 23.798], [1.477, 8.828, 17.534], [0.142, 8.332, 19.293], [6.425, 1.52, 23.848], [9.234, 5.024, 23.795], [5.627, 3.534, 16.687], [1.495, 3.271, 22.036], [3.99, 8.521, 23.799], [5.352, 1.389, 20.09], [3.318, 5.088, 20.064], [9.017, 6.779, 16.126], [0.029, 10.269, 23.424], [0.239, 4.994, 19.839], [6.785, 1.673, 18.695], [3.985, 1.527, 23.794], [8.143, 4.982, 20.117], [7.862, 1.522, 22.325], [3.341, 2.756, 18.037], [4.026, 6.77, 21.839], [2.431, 7.248, 15.007], [9.24, 8.523, 23.798], [7.614, 5.228, 16.25], [8.776, 3.063, 14.733], [3.982, 5.024, 23.799], [6.424, 5.02, 23.849], [4.02, 3.278, 21.839], [9.674, 3.291, 19.67], [5.279, 6.771, 23.424], [7.103, 4.905, 18.224], [2.613, 5.022, 22.323], [4.097, 3.229, 19.818], [9.716, 6.613, 19.837], [3.91, 6.987, 19.497], [6.745, 3.272, 22.035], [0.032, 6.771, 23.42], [3.283, 4.622, 16.213], [0.594, 2.925, 18.197], [2.848, 10.459, 18.103], [5.787, 6.466, 18.554], [9.271, 3.27, 21.841], [6.963, 3.637, 15.017], [7.018, 8.224, 18.438], [7.862, 5.022, 22.324], [9.528, 10.217, 19.713], [9.274, 10.27, 21.84], [1.175, 5.022, 23.846], [8.132, 8.544, 20.131], [4.131, 10.321, 19.705], [1.174, 1.52, 23.852], [6.431, 8.523, 23.85], [6.748, 10.27, 22.032], [5.274, 3.272, 23.422], [8.44, 6.64, 18.24], [2.771, 1.562, 20.202], [6.75, 6.773, 22.038], [5.282, 10.27, 23.423], [1.498, 10.272, 22.036], [4.024, 10.268, 21.842], [2.718, 7.309, 17.954], [9.274, 6.773, 21.838], [0.361, 0.015, 18.175], [2.617, 8.522, 22.325], [2.611, 1.522, 22.325], [8.104, 1.405, 20.188], [8.223, 3.112, 18.17], [1.501, 6.773, 22.03], [3.709, 1.891, 15.744], [0.025, 3.27, 23.425], [5.916, 3.588, 19.198], [7.866, 8.522, 22.326], [1.181, 8.52, 23.848], [2.908, 8.622, 20.249], [8.859, 6.823, 14.206], [3.221, 10.473, 13.088], [1.878, 5.729, 15.731], [0.219, 3.592, 12.185], [1.375, 4.791, 14.294], [8.11, 10.364, 18.129], [5.297, 8.733, 19.364], [2.825, 5.516, 11.857], [1.43, 1.506, 18.72], [7.644, 8.38, 16.535], [3.263, 8.822, 14.122], [5.377, 0.415, 17.709], [10.239, 8.584, 16.403], [1.843, 4.176, 12.69], [2.696, 2.594, 12.868], [9.012, 9.979, 16.391], [2.534, 9.662, 15.877], [6.053, 0.39, 12.403], [0.294, 6.009, 16.623], [6.4, 0.133, 14.142], [6.334, 1.69, 14.888], [9.626, 1.378, 14.096], [4.026, 0.257, 16.419], [10.079, 0.825, 15.941]]}, "structure_after_r2SCAN": {"cell_angstrom": [10.5, 10.5, 29.0], "elements": "Si O Si O O O O O O Si O O Si O O O Si O O O Si O O O Si O O O O O Si O Si Si Si Si Si Si O O O O O Si Si O O O Si O O Si O Si Si O O Si O Si O O O O Si O O O O O Si O O Hf O O O O O O O O Hf Hf O Hf O O Hf O O O O O O O O O Hf Hf Hf Hf Hf Hf Hf O Hf O O O O O Hf Hf Hf Hf O O O Hf O O O Hf O O O Hf O O O O O Hf Hf O O O O Hf O Hf O O O O Ti O O O O O Ti O Sn O O Ti O Ti O O O Ti O Sn Ti O", "tags": "001010011000010001111111000001010000111000110110110101100110010001101110211221221112112121212112221212111221111211212211222211222212122112121221111111111111111111111111", "positions_angstrom": [[4.132, 8.754, 5.85], [2.688, 8.373, 5.148], [8.532, 8.987, 10.805], [7.721, 10.191, 6.211], [7.584, 10.222, 10.388], [3.812, 10.216, 6.458], [1.936, 1.716, 5.968], [4.106, 2.835, 10.121], [8.282, 8.661, 12.387], [5.612, 3.394, 6.562], [0.353, 2.418, 8.058], [10.269, 0.332, 6.564], [8.254, 7.881, 8.385], [9.435, 2.871, 10.176], [8.756, 3.938, 7.82], [3.432, 5.638, 8.268], [9.342, 2.672, 8.652], [2.412, 0.948, 10.861], [1.759, 7.872, 11.982], [6.637, 2.17, 10.362], [3.199, 7.126, 11.628], [6.006, 4.617, 10.716], [8.33, 4.212, 12.022], [1.129, 6.678, 9.776], [0.407, 1.832, 6.52], [3.043, 1.366, 8.238], [9.001, 9.326, 8.368], [4.945, 4.82, 6.138], [0.233, 7.231, 5.47], [10.176, 8.928, 10.662], [9.237, 6.753, 5.908], [3.516, 7.499, 10.049], [8.638, 3.799, 6.194], [2.546, 6.866, 8.893], [3.883, 5.871, 6.713], [1.753, 7.31, 5.995], [0.481, 7.539, 11.017], [4.321, 3.253, 16.698], [4.885, 0.332, 10.021], [9.83, 2.774, 5.693], [2.514, 5.866, 5.818], [5.71, 3.415, 8.166], [0.953, 0.763, 13.227], [2.375, 1.04, 12.519], [7.04, 8.724, 5.992], [6.234, 4.271, 13.489], [8.952, 1.672, 12.434], [8.46, 1.379, 8.174], [5.621, 3.321, 9.798], [5.323, 9.715, 15.032], [4.424, 7.41, 6.738], [8.606, 7.086, 12.729], [5.634, 8.903, 5.188], [6.854, 4.842, 12.1], [9.395, 3.062, 11.743], [9.16, 6.843, 7.531], [8.917, 5.226, 5.48], [3.573, 1.323, 9.789], [8.012, 7.658, 9.946], [3.354, 1.25, 6.669], [6.888, 8.104, 7.514], [9.891, 6.634, 11.818], [7.098, 3.296, 5.897], [4.581, 2.198, 6.158], [8.854, 0.055, 7.324], [0.647, 1.462, 20.256], [8.495, 10.3, 14.688], [1.863, 7.658, 7.615], [7.191, 6.398, 12.36], [4.27, 7.728, 12.675], [6.307, 0.637, 10.792], [8.114, 7.74, 5.245], [9.757, 1.513, 23.917], [1.91, 8.83, 17.58], [0.611, 8.329, 19.39], [6.948, 1.511, 23.967], [9.758, 5.016, 23.914], [5.937, 3.55, 16.727], [2.018, 3.262, 22.155], [4.513, 8.512, 23.918], [5.833, 1.361, 20.181], [3.815, 5.079, 20.189], [9.347, 6.762, 16.162], [0.552, 10.26, 23.543], [0.697, 4.992, 19.939], [7.263, 1.648, 18.806], [4.508, 1.518, 23.913], [8.619, 4.985, 20.231], [8.385, 1.513, 22.444], [3.745, 2.788, 18.166], [4.549, 6.761, 21.958], [2.75, 7.264, 15.086], [9.764, 8.514, 23.917], [7.981, 5.203, 16.347], [9.056, 3.075, 14.825], [4.505, 5.016, 23.918], [6.947, 5.011, 23.968], [4.543, 3.269, 21.958], [10.138, 3.281, 19.772], [5.802, 6.762, 23.544], [7.566, 4.902, 18.337], [3.136, 5.014, 22.442], [4.575, 3.216, 19.926], [10.174, 6.613, 19.934], [4.378, 6.982, 19.59], [7.268, 3.263, 22.154], [0.555, 6.762, 23.539], [3.548, 4.574, 16.26], [1.022, 2.909, 18.284], [3.336, 10.432, 18.186], [6.249, 6.447, 18.702], [9.794, 3.261, 21.96], [7.226, 3.646, 15.07], [7.488, 8.216, 18.562], [8.385, 5.013, 22.443], [10.028, 10.203, 19.812], [9.797, 10.261, 21.96], [1.698, 5.013, 23.965], [8.628, 8.519, 20.255], [4.577, 10.302, 19.819], [1.698, 1.511, 23.971], [6.954, 8.514, 23.969], [7.271, 10.262, 22.151], [5.797, 3.263, 23.541], [8.903, 6.632, 18.318], [3.263, 1.545, 20.315], [7.273, 6.764, 22.157], [5.805, 10.261, 23.542], [2.021, 10.263, 22.155], [4.548, 10.259, 21.96], [3.177, 7.356, 18.078], [9.798, 6.764, 21.957], [0.853, 0.026, 18.273], [3.14, 8.514, 22.444], [3.134, 1.513, 22.444], [8.608, 1.399, 20.29], [8.677, 3.106, 18.281], [2.024, 6.764, 22.149], [4.022, 1.866, 15.864], [0.548, 3.261, 23.544], [6.376, 3.56, 19.265], [8.389, 8.513, 22.445], [1.704, 8.511, 23.966], [3.412, 8.62, 20.383], [9.04, 6.881, 14.257], [3.391, 10.443, 13.102], [2.183, 5.678, 15.678], [0.38, 3.568, 12.153], [1.65, 4.774, 14.237], [8.571, 10.302, 18.248], [5.764, 8.751, 19.425], [2.973, 5.514, 11.794], [1.898, 1.516, 18.82], [7.985, 8.353, 16.629], [3.577, 8.832, 14.163], [5.864, 0.465, 17.716], [10.597, 8.578, 16.504], [2.036, 4.142, 12.613], [2.89, 2.568, 12.849], [9.337, 9.937, 16.435], [2.941, 9.656, 15.958], [6.169, 0.43, 12.4], [0.634, 5.974, 16.589], [6.713, 0.156, 14.092], [6.626, 1.693, 14.885], [9.859, 1.392, 14.168], [4.469, 0.25, 16.493], [10.36, 0.813, 16.015]]}, "run_times": ["melt and quench of 2 cells with the learned potential PET-MAD, 64 runs (168 atoms): 2,200 to 5,316 s each on 4 vCPUs (AMD EPYC, Intel Xeon).", "r²SCAN relaxation, 128 runs (168 atoms): 105 to 1,274 s each on 16 vCPUs (AMD EPYC, Intel Xeon).", "HSE06 single point, 4 runs (168 atoms): 670 to 1,073 s each on 16 vCPUs (AMD EPYC, Intel Xeon)."]}